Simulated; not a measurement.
{"subject": "Diffusion of Se along the Σ3 (112)[1-10] symmetric tilt boundary of Mo (bcc)", "series": ["Solutes and the host's own atoms diffusing along the Σ3 (112)[1-10] symmetric tilt boundary of Mo (bcc), in which the moving element changes", "Diffusion of Se along grain boundaries of Mo (bcc), in which the boundary changes", "Diffusion of Se along the Σ3 (112)[1-10] symmetric tilt boundary of metals, in which the host changes"], "method": "Plane-wave PAW r²SCAN, at a cutoff of 450 eV, with no spin–orbit coupling, zero-point energy, tunnelling or entropy. The periodic cell has 120 sites and one defect, 8.9 Å from its images. Its size is fixed, as are the atoms at its second boundary, 12.9 Å away. The perfect crystal's cell has 128 sites, and meshes that are about as dense. A learned potential proposed the defect's forms and the hops between them, some of several atoms at once, within about 4.5 Å of the boundary. An optimiser of ours then relaxed on r²SCAN's forces the forms that might be lowest, and the forms and saddles of the lowest routes, aiming at 0.03 eV/Å, on 6 k-points and with a Gaussian smearing of 0.25 eV. Those runs had no spin. Hops in which atoms pass from site to site in a ring round the cell were left out. Each relaxed hop was traced from end to end, in steps that move no atom by more than about 1 Å, so a short one may have no points but its ends and its top. No frequencies were calculated. Each energy is a single point on 30 k-points, with a search for lower electronic states, extrapolated from a smearing of 0.15 eV. There the program solves a few k-points and interpolates to the rest, and the search's trials take a coarser mesh. The other methods are such single points on r²SCAN's deciding structures, on 30 k-points, scaled to their own volume of Mo: PBEsol (300 eV, lengths × 0.9932) and RPBE (300 eV, lengths × 1.008). Lengths, charges and moments are r²SCAN's. A route is a chain of hops that carries Se on without end, at least partly along the named direction, and its migration barrier is its highest point over that defect's lowest form. A guest and its vacancy or extra atom travel together, within about half the cell's width, so routes on which they part are left out. Each activation energy counts from the lowest state in its own cell, so where the boundary binds the mover it can have a higher one than the crystal and still carry more. An activation energy adds the cost of forming that defect from the lowest state of Se in the same cell, with the host's atoms taken from or given to the perfect crystal.", "known_errors": "In random cases without a gap, a second search, twice as hard and on another potential, changed the easiest direction's value by 0.03 eV on average (2% of the mean value), and by over 0.1 eV in 4 of 32, and the other direction's by 0.02 eV on average (1% of the mean value), and by over 0.1 eV in 3 of 32. In tests, mostly of metals' grain boundaries, a new search in a cell of about twice the area changed the easiest direction's value by 0.15 eV on average (8% of the mean value), and by over 0.1 eV in 7 of 12, and the other direction's by 0.13 eV on average (6% of the mean value), and by over 0.1 eV in 3 of 11. One ordered boundary or interface at 0 K isn't a real one, which is more disordered and has many routes.", "lab_check": "This sort missed its lab check, of activation energies in metals. Differences between guests in one metal were off by 0.41 eV, or 148% of their measured size. Differences between metals' self-diffusion were off by 0.50 eV, or 54% of their measured size. Most guests' measurements are of the triple product, which includes segregation, and were compared with the route's top over the guest in the perfect crystal. The median of three of our higher-energy boundaries stood for a polycrystal. Each was taken in its easiest direction, though a real polycrystal needs the harder ones too.", "clean_boundary": {"method": "r²SCAN", "crystal": "bcc", "sigma": 3, "disorientation_deg": 60.0, "energy_J_m2": 0.627, "excess_volume_A": 0.07, "work_of_separation_J_m2": 5.64, "roomiest_hole_radius_A": 1.95, "roomiest_hole_radius_in_the_bulk_A": 1.76, "repeat_in_coincidence_cells": 1, "found_by": "A search of 3,682 trials on interatomic potentials, ranked by the learned PET-MAD, varied the grains' slide, the boundary's number of atoms and its repeat, at the crystal's composition. r²SCAN relaxed the lowest candidates, and this is the lowest of those that ended soundly, or the simplest that ties with it."}, "doubts": ["Some of these results are doubtful; see the notes after them."], "in_the_perfect_crystal": [{"defect": "Se on a site", "searched": {"PET-MAD": {"starts": 5, "forms": 1}, "r²SCAN": {"forms": 1}}, "forms": [{"form": "A", "Se": {"neighbours_A": {"Mo": [2.74, 2.74, 2.74, 2.74, 2.74, 2.74, 2.74, 2.75, 3.17, 3.18, 3.18, 3.18, 3.18, 3.18]}, "next_atom_beyond_those_A": 4.45, "Voronoi_volume_A3": 15.9, "from_the_nearest_Mo_site_A": 0.0, "Bader_charge_e": -0.89}, "over_the_lowest_form_eV": {"r²SCAN": 0.0}}], "lowest_form_over_the_lowest_state_of_Se_here_eV": {"r²SCAN": 0.0, "PBEsol": 0.0, "RPBE": 0.0}}, {"defect": "Se in place of Mo, with one Mo vacancy", "searched": {"PET-MAD": {"starts": 25, "forms": 5, "paths": 14}, "r²SCAN": {"forms": 2, "paths": 2, "further_tops_looked_at": 1}}, "forms": [{"form": "A", "Se": {"neighbours_A": {"Mo": [2.6, 2.61, 2.61, 2.86, 2.86, 2.86, 2.98, 2.98, 2.99]}, "next_atom_beyond_those_A": 3.33, "Voronoi_volume_A3": 18.6, "from_the_nearest_Mo_site_A": 0.59, "Bader_charge_e": -0.83}, "emptiest_Mo_site_before_it_was_emptied": {"neighbours_A": {"Mo": [2.73, 2.73, 2.73, 2.73, 2.73, 2.73, 2.73, 2.73, 3.15, 3.15, 3.15, 3.15, 3.15, 3.15]}, "next_atom_beyond_those_A": 4.46, "Voronoi_volume_A3": 15.6}, "nearest_atom_to_that_site_now_A": 2.14, "Se_to_that_A": 2.14, "over_the_lowest_form_eV": {"r²SCAN": 0.0}}, {"form": "B", "Se": {"neighbours_A": {"Mo": [2.67, 2.67, 2.67, 2.67, 2.82, 2.82, 2.83, 2.83, 3.16, 3.17, 3.17, 3.17, 3.35]}, "next_atom_beyond_those_A": 4.32, "Voronoi_volume_A3": 16.4, "from_the_nearest_Mo_site_A": 0.16, "Bader_charge_e": -0.93}, "emptiest_Mo_site_before_it_was_emptied": {"neighbours_A": {"Mo": [2.73, 2.73, 2.73, 2.73, 2.73, 2.73, 2.73, 2.73, 3.15, 3.15, 3.15, 3.15, 3.15, 3.15]}, "next_atom_beyond_those_A": 4.46, "Voronoi_volume_A3": 15.6}, "nearest_atom_to_that_site_now_A": 2.7, "Se_to_that_A": 2.99, "over_the_lowest_form_eV": {"r²SCAN": 0.43}}], "lowest_form_over_the_lowest_state_of_Se_here_eV": {"r²SCAN": 2.27, "PBEsol": 2.34, "RPBE": 2.07}, "main_hops": [{"hop": 1, "between_forms": ["B", "B"], "atoms_that_move_A": [["Se", 2.83]], "Se_at_the_top": {"neighbours_A": {"Mo": [2.36, 2.36, 2.37, 2.37]}, "next_atom_beyond_those_A": 3.54, "Voronoi_volume_A3": 19.5, "Bader_charge_e": -0.71}, "top_over_its_two_ends_eV": {"r²SCAN": [1.26, 1.26]}, "top_over_the_lowest_form_eV": {"r²SCAN": 1.69}}, {"hop": 2, "between_forms": ["A", "B"], "atoms_that_move_A": [["Mo", 2.75]], "Mo_at_the_top": {"neighbours_A": {"Se": [2.63], "Mo": [2.66, 2.67, 2.67, 2.69, 2.69]}, "next_atom_beyond_those_A": 3.32, "Voronoi_volume_A3": 19.3, "Bader_charge_e": 0.2}, "top_over_its_two_ends_eV": {"r²SCAN": [1.78, 1.35]}, "top_over_the_lowest_form_eV": {"r²SCAN": 1.78}}], "lowest_route_in_any_direction": {"hops_in_a_repeat": 5, "repeat_A": 3.15, "highest_hop": 2, "migration_barrier_eV": {"r²SCAN": 1.78, "PBEsol": 1.61, "RPBE": 1.6}}}, {"defect": "Se as an interstitial, or on a site beside an interstitial Mo atom", "searched": {"PET-MAD": {"starts": 65, "forms": 6, "paths": 187}, "r²SCAN": {"forms": 3, "paths": 2, "further_tops_looked_at": 6}}, "forms": [{"form": "A", "Se": {"neighbours_A": {"Mo": [2.24, 2.3, 2.3, 2.54, 2.55]}, "next_atom_beyond_those_A": 2.97, "Voronoi_volume_A3": 13.7, "from_the_nearest_Mo_site_A": 1.2, "Bader_charge_e": -0.92}, "host_atoms_well_off_their_sites": 1, "over_the_lowest_form_eV": {"r²SCAN": 0.0}}, {"form": "B", "Se": {"neighbours_A": {"Mo": [2.25, 2.27, 2.29, 2.31]}, "next_atom_beyond_those_A": 2.71, "Voronoi_volume_A3": 13.3, "from_the_nearest_Mo_site_A": 1.61, "Bader_charge_e": -0.91}, "over_the_lowest_form_eV": {"r²SCAN": 0.04}}, {"form": "C", "Se": {"neighbours_A": {"Mo": [2.24, 2.24, 2.39, 2.39, 2.39, 2.39]}, "next_atom_beyond_those_A": 3.56, "Voronoi_volume_A3": 12.7, "from_the_nearest_Mo_site_A": 1.58, "Bader_charge_e": -0.98}, "over_the_lowest_form_eV": {"r²SCAN": 0.09}}], "lowest_form_over_the_lowest_state_of_Se_here_eV": {"r²SCAN": 5.29, "PBEsol": 5.38, "RPBE": 4.95}, "main_hops": [{"hop": 1, "between_forms": ["A", "A"], "atoms_that_move_A": [["Se", 1.06]], "Se_at_the_top": {"neighbours_A": {"Mo": [2.24, 2.28, 2.29, 2.37]}, "next_atom_beyond_those_A": 2.65, "Voronoi_volume_A3": 13.5, "Bader_charge_e": -0.91}, "top_over_its_two_ends_eV": {"r²SCAN": [0.05, 0.05]}, "top_over_the_lowest_form_eV": {"r²SCAN": 0.05}}], "lowest_route_in_any_direction": {"hops_in_a_repeat": 6, "repeat_A": 3.15, "highest_hop": 1, "migration_barrier_eV": {"r²SCAN": 0.05, "PBEsol": 0.09, "RPBE": 0.07}}}], "at_the_boundary": [{"defect": "Se on a site", "searched": {"PET-MAD": {"starts": 20, "forms": 4}, "r²SCAN": {"forms": 1}}, "forms": [{"form": "A", "Se": {"height_A": 1.39, "neighbours_A": {"Mo": [2.67, 2.69, 2.69, 2.7, 2.7, 2.78, 2.8, 2.82, 3.12, 3.15, 3.15, 3.23, 3.24]}, "next_atom_beyond_those_A": 3.88, "Voronoi_volume_A3": 16.0, "from_the_nearest_Mo_site_A": 0.03, "Bader_charge_e": -0.9}, "over_the_lowest_form_eV": {"r²SCAN": 0.0}}], "lowest_form_over_the_lowest_state_of_Se_here_eV": {"r²SCAN": 0.0, "PBEsol": 0.0, "RPBE": 0.0}}, {"defect": "Se in place of Mo, with one Mo vacancy", "searched": {"PET-MAD": {"starts": 111, "forms": 104, "paths": 882}, "r²SCAN": {"forms": 16, "paths": 16, "further_tops_looked_at": 33}}, "forms": [{"form": "A", "Se": {"height_A": 1.08, "neighbours_A": {"Mo": [2.62, 2.63, 2.64, 2.71, 2.71, 2.8, 2.85]}, "next_atom_beyond_those_A": 3.24, "Voronoi_volume_A3": 19.0, "from_the_nearest_Mo_site_A": 1.22, "Bader_charge_e": -0.84}, "emptiest_Mo_site_before_it_was_emptied": {"height_A": 1.36, "neighbours_A": {"Mo": [2.69, 2.71, 2.71, 2.72, 2.73, 2.73, 2.77, 2.77, 3.13, 3.14, 3.14, 3.17, 3.17]}, "next_atom_beyond_those_A": 3.85, "Voronoi_volume_A3": 15.9}, "nearest_atom_to_that_site_now_A": 1.56, "Se_to_that_A": 1.56, "over_the_lowest_form_eV": {"r²SCAN": 0.0}}, {"form": "B", "Se": {"height_A": 0.0, "neighbours_A": {"Mo": [2.62, 2.62, 2.67, 2.67, 2.71, 2.71]}, "next_atom_beyond_those_A": 3.46, "Voronoi_volume_A3": 19.8, "from_the_nearest_Mo_site_A": 1.43, "Bader_charge_e": -0.82}, "emptiest_Mo_site_before_it_was_emptied": {"height_A": 1.36, "neighbours_A": {"Mo": [2.69, 2.71, 2.71, 2.72, 2.73, 2.73, 2.77, 2.77, 3.13, 3.14, 3.14, 3.17, 3.17]}, "next_atom_beyond_those_A": 3.85, "Voronoi_volume_A3": 15.9}, "nearest_atom_to_that_site_now_A": 1.43, "Se_to_that_A": 1.43, "over_the_lowest_form_eV": {"r²SCAN": 0.19}}, {"form": "C", "Se": {"height_A": 0.04, "neighbours_A": {"Mo": [2.66, 2.68, 2.71, 2.73, 2.74, 2.76, 2.88, 2.88, 3.03, 3.24, 3.25, 3.27, 3.29]}, "next_atom_beyond_those_A": 4.33, "Voronoi_volume_A3": 16.6, "from_the_nearest_Mo_site_A": 0.15, "Bader_charge_e": -0.94}, "emptiest_Mo_site_before_it_was_emptied": {"height_A": 1.36, "neighbours_A": {"Mo": [2.69, 2.71, 2.71, 2.72, 2.73, 2.73, 2.77, 2.77, 3.13, 3.14, 3.14, 3.17, 3.17]}, "next_atom_beyond_those_A": 3.85, "Voronoi_volume_A3": 15.9}, "nearest_atom_to_that_site_now_A": 2.57, "Se_to_that_A": 3.03, "over_the_lowest_form_eV": {"r²SCAN": 0.64}}, {"form": "D", "Se": {"height_A": 1.24, "neighbours_A": {"Mo": [2.54, 2.59, 2.63, 2.77, 2.77, 2.93, 2.95, 3.08, 3.2]}, "next_atom_beyond_those_A": 3.38, "Voronoi_volume_A3": 18.6, "from_the_nearest_Mo_site_A": 0.53, "Bader_charge_e": -0.86}, "emptiest_Mo_site_before_it_was_emptied": {"height_A": 0.0, "neighbours_A": {"Mo": [2.73, 2.73, 2.76, 2.76, 2.77, 2.77, 2.77, 2.77, 3.17, 3.17, 3.17, 3.17, 3.19, 3.19]}, "next_atom_beyond_those_A": 4.46, "Voronoi_volume_A3": 16.2}, "nearest_atom_to_that_site_now_A": 2.26, "Se_to_that_A": 2.26, "over_the_lowest_form_eV": {"r²SCAN": 0.7}}, {"form": "E", "Se": {"height_A": 0.56, "neighbours_A": {"Mo": [2.62, 2.62, 2.69, 2.79, 2.88, 2.88, 2.89, 3.09, 3.09, 3.25]}, "next_atom_beyond_those_A": 3.44, "Voronoi_volume_A3": 18.8, "from_the_nearest_Mo_site_A": 0.57, "Bader_charge_e": -0.84}, "emptiest_Mo_site_before_it_was_emptied": {"height_A": 2.61, "neighbours_A": {"Mo": [2.71, 2.71, 2.72, 2.73, 2.73, 2.73, 2.73, 2.76, 3.14, 3.14, 3.14, 3.14, 3.15, 3.19]}, "next_atom_beyond_those_A": 4.44, "Voronoi_volume_A3": 15.6}, "nearest_atom_to_that_site_now_A": 2.2, "Se_to_that_A": 2.2, "over_the_lowest_form_eV": {"r²SCAN": 0.83}}, {"form": "F", "Se": {"height_A": 1.35, "neighbours_A": {"Mo": [2.65, 2.66, 2.7, 2.74, 2.74, 2.78, 2.78, 2.79, 3.1, 3.1, 3.19, 3.27, 3.27]}, "next_atom_beyond_those_A": 3.91, "Voronoi_volume_A3": 16.0, "from_the_nearest_Mo_site_A": 0.08, "Bader_charge_e": -0.94}, "emptiest_Mo_site_before_it_was_emptied": {"height_A": 1.36, "neighbours_A": {"Mo": [2.69, 2.71, 2.71, 2.72, 2.73, 2.73, 2.77, 2.77, 3.13, 3.14, 3.14, 3.17, 3.17]}, "next_atom_beyond_those_A": 3.85, "Voronoi_volume_A3": 15.9}, "nearest_atom_to_that_site_now_A": 2.58, "Se_to_that_A": 3.79, "over_the_lowest_form_eV": {"r²SCAN": 0.84}}], "main_hops": [{"hop": 1, "between_forms": ["A", "F"], "atoms_that_move_A": [["Mo", 2.49], ["Se", 1.49]], "Se_at_the_top": {"height_A": 1.39, "neighbours_A": {"Mo": [2.6, 2.66, 2.67, 2.78, 2.78, 2.81, 2.82, 2.9, 2.98, 2.98, 3.25, 3.36, 3.36]}, "next_atom_beyond_those_A": 4.04, "Voronoi_volume_A3": 16.2, "Bader_charge_e": -0.92}, "top_over_its_two_ends_eV": {"r²SCAN": [1.9, 1.06]}, "top_over_the_lowest_form_eV": {"r²SCAN": 1.9}}, {"hop": 2, "between_forms": ["D", "B"], "atoms_that_move_A": [["Mo", 2.77], ["Se", 1.48]], "Se_at_the_top": {"height_A": 1.5, "neighbours_A": {"Mo": [2.49, 2.56, 2.57, 2.73, 2.75, 2.76, 2.76, 3.0, 3.04]}, "next_atom_beyond_those_A": 3.16, "Voronoi_volume_A3": 15.7, "Bader_charge_e": -0.97}, "top_over_its_two_ends_eV": {"r²SCAN": [1.32, 1.84]}, "top_over_the_lowest_form_eV": {"r²SCAN": 2.03}}, {"hop": 3, "between_forms": ["C", "E"], "atoms_that_move_A": [["Mo", 2.69]], "Mo_at_the_top": {"height_A": 1.81, "neighbours_A": {"Se": [2.59], "Mo": [2.65, 2.7, 2.7, 2.71, 2.75]}, "next_atom_beyond_those_A": 3.22, "Voronoi_volume_A3": 19.2, "Bader_charge_e": 0.19}, "top_over_its_two_ends_eV": {"r²SCAN": [1.43, 1.23]}, "top_over_the_lowest_form_eV": {"r²SCAN": 2.07}}], "lowest_route_along_[1-10]": {"hops_in_a_repeat": 8, "repeat_A": {"[1-10]": 4.46, "[11-1]": 0.0}, "highest_hop": 3, "migration_barrier_eV": {"r²SCAN": 2.07, "PBEsol": 1.83, "RPBE": 1.83}}, "lowest_route_along_[11-1]": {"hops_in_a_repeat": 4, "repeat_A": {"[1-10]": 0.0, "[11-1]": 2.73}, "highest_hop": 1, "migration_barrier_eV": {"r²SCAN": 1.9, "PBEsol": 1.66, "RPBE": 1.67}}}, {"defect": "Se as an interstitial, or on a site beside an interstitial Mo atom", "searched": {"PET-MAD": {"starts": 127, "forms": 34, "paths": 853}, "r²SCAN": {"forms": 8, "paths": 9, "further_tops_looked_at": 71}}, "forms": [{"form": "A", "Se": {"height_A": 0.0, "neighbours_A": {"Mo": [2.29, 2.31, 2.31, 2.42, 2.42, 2.57]}, "next_atom_beyond_those_A": 2.97, "Voronoi_volume_A3": 12.8, "from_the_nearest_Mo_site_A": 1.64, "Bader_charge_e": -1.04}, "over_the_lowest_form_eV": {"r²SCAN": 0.0}}, {"form": "B", "Se": {"height_A": 3.83, "neighbours_A": {"Mo": [2.29, 2.31, 2.31, 2.42, 2.42, 2.58]}, "next_atom_beyond_those_A": 2.98, "Voronoi_volume_A3": 12.8, "from_the_nearest_Mo_site_A": 1.44, "Bader_charge_e": -1.04}, "host_atoms_well_off_their_sites": 11, "over_the_lowest_form_eV": {"r²SCAN": 0.1}}, {"form": "C", "Se": {"height_A": 1.26, "neighbours_A": {"Mo": [2.28, 2.28, 2.34, 2.37, 2.5, 2.58]}, "next_atom_beyond_those_A": 2.97, "Voronoi_volume_A3": 12.8, "from_the_nearest_Mo_site_A": 1.52, "Bader_charge_e": -1.03}, "host_atoms_well_off_their_sites": 1, "over_the_lowest_form_eV": {"r²SCAN": 0.95}}, {"form": "D", "Se": {"height_A": 0.72, "neighbours_A": {"Mo": [2.27, 2.34, 2.35, 2.4, 2.66, 2.66, 2.7]}, "next_atom_beyond_those_A": 3.27, "Voronoi_volume_A3": 13.6, "from_the_nearest_Mo_site_A": 1.25, "Bader_charge_e": -0.98}, "host_atoms_well_off_their_sites": 1, "over_the_lowest_form_eV": {"r²SCAN": 1.02}}], "lowest_form_over_the_lowest_state_of_Se_here_eV": {"r²SCAN": 3.12, "PBEsol": 3.28, "RPBE": 2.97}, "main_hops": [{"hop": 1, "between_forms": ["C", "D"], "atoms_that_move_A": [["Se", 1.32], ["Mo", 0.96]], "Se_at_the_top": {"height_A": 0.95, "neighbours_A": {"Mo": [2.25, 2.33, 2.38, 2.39, 2.46, 2.71, 2.82, 2.97]}, "next_atom_beyond_those_A": 3.53, "Voronoi_volume_A3": 13.2, "Bader_charge_e": -1.01}, "top_over_its_two_ends_eV": {"r²SCAN": [0.21, 0.14]}, "top_over_the_lowest_form_eV": {"r²SCAN": 1.16}}, {"hop": 2, "between_forms": ["C", "D"], "atoms_that_move_A": [["Mo", 0.86]], "Mo_at_the_top": {"height_A": 1.45, "neighbours_A": {"Se": [2.33], "Mo": [2.41, 2.61, 2.69, 2.77, 2.8, 2.93, 2.94, 2.96]}, "next_atom_beyond_those_A": 3.0, "Voronoi_volume_A3": 15.0, "Bader_charge_e": 0.01}, "top_over_its_two_ends_eV": {"r²SCAN": [0.21, 0.14]}, "top_over_the_lowest_form_eV": {"r²SCAN": 1.16}}, {"hop": 3, "between_forms": ["D", "A"], "atoms_that_move_A": [["Se", 1.7], ["Mo", 0.99]], "Se_at_the_top": {"height_A": 0.49, "neighbours_A": {"Mo": [2.26, 2.29, 2.32, 2.47, 2.48]}, "next_atom_beyond_those_A": 2.83, "Voronoi_volume_A3": 13.9, "Bader_charge_e": -0.92}, "top_over_its_two_ends_eV": {"r²SCAN": [0.33, 1.34]}, "top_over_the_lowest_form_eV": {"r²SCAN": 1.34}}], "lowest_route_along_[1-10]": {"hops_in_a_repeat": 5, "repeat_A": {"[1-10]": 4.46, "[11-1]": 0.0}, "highest_hop": 2, "migration_barrier_eV": {"r²SCAN": 1.16, "PBEsol": 1.09, "RPBE": 1.06}}, "lowest_route_along_[11-1]": {"hops_in_a_repeat": 3, "repeat_A": {"[1-10]": 0.0, "[11-1]": 2.73}, "highest_hop": 3, "migration_barrier_eV": {"r²SCAN": 1.34, "PBEsol": 1.28, "RPBE": 1.21}}}], "result": {"in the perfect crystal": {"carried_in_r²SCAN_by": "Se in place of Mo, with one Mo vacancy", "activation_energy_eV": {"r²SCAN": 4.05, "PBEsol": 3.95, "RPBE": 3.67}}, "along [1-10]": {"carried_in_r²SCAN_by": "Se in place of Mo, with one Mo vacancy", "activation_energy_eV": {"r²SCAN": 3.92, "PBEsol": 3.84, "RPBE": 3.55}}, "along [11-1]": {"carried_in_r²SCAN_by": "Se in place of Mo, with one Mo vacancy", "activation_energy_eV": {"r²SCAN": 3.76, "PBEsol": 3.66, "RPBE": 3.39}}, "segregation_energy_eV_negative_if_bound": {"r²SCAN": -0.54, "PBEsol": -0.42, "RPBE": -0.44}, "easiest_top_over_the_lowest_state_in_the_perfect_crystal_eV": {"r²SCAN": 3.22, "PBEsol": 3.25, "RPBE": 2.95}, "easiest_direction_less_the_perfect_crystal_eV": {"r²SCAN": -0.3, "PBEsol": -0.28, "RPBE": -0.28}, "agreement": "The methods agree on the sign. In r²SCAN, PBEsol and RPBE the activation energy is lower along the boundary. They span 0.02 eV, or 7% of the largest.", "with_the_segregation_energy_counted": {"about": "That difference plus the segregation energy is the change in the activation energy of the flux of Se, while it's dilute and in equilibrium with the perfect crystal. A strongly bound one soon fills its sites, and then gains less.", "easiest_direction_less_the_perfect_crystal_eV": {"r²SCAN": -0.83, "PBEsol": -0.7, "RPBE": -0.72}, "agreement": "The methods agree on the sign. In r²SCAN, PBEsol and RPBE that flux has a lower activation energy along the boundary. They span 0.13 eV, or 16% of the largest."}, "log10_rates": {"about": "The common logarithm of (kT/h) exp(−E/kT), per second, with that activation energy as E. The prefactor is assumed, and entropies and correlation are left out, so it may be off by a few powers of ten.", "at_100_C": {"easiest direction": {"r²SCAN": -37.9, "PBEsol": -36.5, "RPBE": -32.9, "spread": 5.0}, "perfect crystal": {"r²SCAN": -41.8, "PBEsol": -40.5, "RPBE": -36.7, "spread": 5.1}}, "at_400_C": {"easiest direction": {"r²SCAN": -15.0, "PBEsol": -14.3, "RPBE": -12.2, "spread": 2.8}, "perfect crystal": {"r²SCAN": -17.2, "PBEsol": -16.4, "RPBE": -14.3, "spread": 2.9}}}}, "structures": {"of": "Se in place of Mo, with one Mo vacancy, at the boundary, relaxed in r²SCAN", "cell_A": [[8.9117, 0.0, 0.0], [4.4559, 8.186, 0.0], [0.0, 0.0, 25.8702]], "boundary_at_z_A": 12.94, "symbols": "Mo Mo Mo Mo Mo Mo Mo Mo Mo Mo Mo Mo Mo Mo Mo Mo Mo Mo Mo Mo Mo Mo Mo Mo Mo Mo Mo Mo Mo Mo Mo Mo Mo Mo Mo Mo Mo Mo Mo Mo Mo Mo Mo Mo Mo Mo Mo Mo Mo Mo Mo Mo Mo Mo Mo Mo Mo Mo Mo Mo Mo Mo Mo Mo Mo Mo Mo Mo Mo Mo Mo Mo Mo Mo Mo Mo Mo Mo Mo Mo Mo Mo Mo Mo Mo Mo Mo Mo Mo Mo Mo Mo Mo Mo Mo Mo Mo Mo Mo Mo Mo Mo Mo Mo Mo Mo Mo Mo Mo Mo Mo Mo Mo Mo Mo Mo Mo Mo Se", "lowest_form_A": [[2.23, 0.47, 0.0], [0.0, 2.27, 1.36], [0.0, 2.27, 24.51], [6.68, 0.47, 0.0], [4.46, 2.27, 1.36], [4.46, 2.27, 24.51], [6.68, 3.2, 0.0], [4.46, 5.0, 1.36], [4.46, 5.0, 24.51], [6.68, 5.92, 0.0], [4.46, 7.73, 1.36], [4.46, 7.73, 24.51], [11.14, 3.2, 0.0], [8.91, 5.0, 1.36], [8.91, 5.0, 24.51], [11.14, 5.92, 0.0], [8.91, 7.73, 1.36], [8.91, 7.73, 24.51], [2.23, 1.37, 2.62], [-0.0, 0.44, 3.91], [2.22, 2.27, 5.19], [-0.0, 1.37, 6.49], [2.23, 0.45, 7.77], [-0.0, 2.25, 9.07], [2.23, 1.35, 10.34], [2.29, 2.3, 12.96], [-0.01, 0.45, 14.21], [2.21, 1.39, 15.53], [-0.0, 2.29, 16.77], [2.22, 0.48, 18.09], [-0.0, 1.38, 19.39], [2.22, 2.28, 20.68], [-0.0, 0.45, 21.96], [2.23, 1.38, 23.25], [6.68, 1.37, 2.62], [4.46, 0.44, 3.91], [6.68, 2.27, 5.19], [4.46, 1.36, 6.48], [6.68, 0.45, 7.77], [4.45, 2.25, 9.06], [6.68, 1.35, 10.34], [4.45, 0.39, 11.59], [6.62, 2.3, 12.96], [4.45, 0.49, 14.28], [6.69, 1.39, 15.53], [4.45, 2.3, 16.82], [6.69, 0.48, 18.09], [4.45, 1.38, 19.39], [6.68, 2.28, 20.68], [4.45, 0.45, 21.96], [6.68, 1.38, 23.25], [6.68, 4.1, 2.62], [4.46, 3.17, 3.91], [6.68, 5.0, 5.19], [4.45, 4.08, 6.5], [6.68, 3.18, 7.77], [4.45, 4.99, 9.06], [6.68, 4.08, 10.33], [4.45, 3.23, 11.57], [6.66, 5.03, 12.91], [4.45, 3.21, 14.29], [6.69, 4.12, 15.53], [4.45, 5.02, 16.82], [6.69, 3.21, 18.09], [4.45, 4.11, 19.39], [6.68, 5.01, 20.68], [4.45, 3.18, 21.97], [6.68, 4.1, 23.25], [6.68, 6.83, 2.62], [4.46, 5.9, 3.91], [6.68, 7.73, 5.19], [4.46, 6.82, 6.5], [6.7, 5.91, 7.76], [4.45, 7.71, 9.04], [6.65, 6.8, 10.33], [4.45, 5.94, 11.56], [6.67, 7.72, 12.92], [4.45, 5.93, 14.28], [6.68, 6.84, 15.52], [4.45, 7.75, 16.81], [6.68, 5.94, 18.1], [4.45, 6.84, 19.39], [6.68, 7.74, 20.68], [4.45, 5.91, 21.96], [6.68, 6.83, 23.25], [11.14, 4.1, 2.62], [8.91, 3.17, 3.91], [11.14, 5.0, 5.19], [8.91, 4.08, 6.49], [11.14, 3.18, 7.77], [8.91, 4.98, 9.1], [11.14, 4.08, 10.32], [11.15, 5.04, 12.91], [8.91, 3.25, 14.15], [11.13, 4.12, 15.53], [8.91, 5.03, 16.78], [11.13, 3.21, 18.09], [8.91, 4.1, 19.38], [11.14, 5.01, 20.68], [8.91, 3.18, 21.96], [11.14, 4.1, 23.25], [11.14, 6.83, 2.62], [8.91, 5.9, 3.91], [11.14, 7.73, 5.19], [8.91, 6.81, 6.49], [11.12, 5.91, 7.76], [8.91, 7.74, 9.06], [11.17, 6.8, 10.33], [8.91, 5.87, 11.56], [11.14, 7.72, 12.92], [8.91, 5.97, 14.26], [11.14, 6.84, 15.52], [8.91, 7.77, 16.81], [11.13, 5.94, 18.1], [8.91, 6.83, 19.38], [11.14, 7.74, 20.68], [8.91, 5.91, 21.96], [11.14, 6.83, 23.25], [-0.0, 1.65, 11.86]], "top_of_the_easiest_route_A": [[2.23, 0.47, 0.0], [0.0, 2.27, 1.36], [0.0, 2.27, 24.51], [6.68, 0.47, 0.0], [4.46, 2.27, 1.36], [4.46, 2.27, 24.51], [6.68, 3.2, 0.0], [4.46, 5.0, 1.36], [4.46, 5.0, 24.51], [6.68, 5.92, 0.0], [4.46, 7.73, 1.36], [4.46, 7.73, 24.51], [11.14, 3.2, 0.0], [8.91, 5.0, 1.36], [8.91, 5.0, 24.51], [11.14, 5.92, 0.0], [8.91, 7.73, 1.36], [8.91, 7.73, 24.51], [2.23, 1.38, 2.62], [-0.0, 0.45, 3.91], [2.22, 2.28, 5.2], [0.0, 1.38, 6.48], [2.23, 0.47, 7.79], [-0.0, 2.28, 9.04], [2.21, 1.34, 10.38], [2.32, 2.24, 12.95], [-0.0, 0.59, 12.73], [2.18, 1.34, 15.5], [-0.0, 2.26, 16.76], [2.22, 0.47, 18.09], [0.0, 1.37, 19.39], [2.22, 2.27, 20.68], [-0.0, 0.44, 21.96], [2.23, 1.37, 23.25], [6.68, 1.37, 2.62], [4.46, 0.45, 3.91], [6.68, 2.28, 5.2], [4.46, 1.37, 6.49], [6.69, 0.47, 7.79], [4.46, 2.27, 9.07], [6.7, 1.34, 10.38], [4.45, 0.41, 11.59], [6.58, 2.25, 12.95], [4.45, 0.47, 14.32], [6.73, 1.34, 15.5], [4.45, 2.28, 16.82], [6.68, 0.47, 18.09], [4.45, 1.36, 19.38], [6.68, 2.27, 20.68], [4.46, 0.45, 21.96], [6.69, 1.37, 23.25], [6.69, 4.1, 2.62], [4.46, 3.18, 3.91], [6.68, 5.01, 5.2], [4.46, 4.1, 6.5], [6.68, 3.2, 7.78], [4.46, 5.01, 9.06], [6.67, 4.1, 10.33], [4.45, 3.21, 11.56], [6.62, 4.98, 12.96], [4.45, 3.18, 14.3], [6.68, 4.09, 15.54], [4.45, 5.0, 16.82], [6.69, 3.19, 18.09], [4.46, 4.1, 19.38], [6.68, 5.0, 20.68], [4.45, 3.18, 21.96], [6.68, 4.1, 23.25], [6.68, 6.83, 2.62], [4.46, 5.91, 3.91], [6.68, 7.74, 5.2], [4.46, 6.84, 6.5], [6.68, 5.93, 7.77], [4.45, 7.75, 9.09], [6.65, 6.83, 10.37], [4.45, 5.97, 11.59], [6.74, 7.63, 12.96], [4.45, 5.96, 14.29], [6.66, 6.83, 15.55], [4.45, 7.74, 16.81], [6.68, 5.92, 18.1], [4.46, 6.83, 19.38], [6.68, 7.73, 20.68], [4.45, 5.9, 21.96], [6.68, 6.83, 23.25], [11.14, 4.1, 2.62], [8.91, 3.18, 3.91], [11.14, 5.01, 5.19], [8.91, 4.1, 6.47], [11.14, 3.2, 7.78], [8.91, 5.05, 9.05], [11.15, 4.09, 10.33], [11.19, 4.99, 12.96], [8.91, 3.21, 14.2], [11.13, 4.08, 15.54], [8.91, 5.01, 16.79], [11.13, 3.19, 18.09], [8.91, 4.08, 19.37], [11.14, 5.0, 20.68], [8.91, 3.18, 21.96], [11.14, 4.1, 23.25], [11.14, 6.83, 2.62], [8.91, 5.91, 3.91], [11.14, 7.74, 5.2], [8.91, 6.83, 6.5], [11.14, 5.93, 7.77], [8.91, 7.77, 9.08], [11.17, 6.83, 10.37], [8.91, 5.87, 11.57], [11.07, 7.63, 12.96], [8.91, 5.93, 14.29], [11.16, 6.83, 15.55], [8.91, 7.74, 16.82], [11.14, 5.92, 18.1], [8.91, 6.82, 19.39], [11.14, 7.73, 20.68], [8.91, 5.9, 21.96], [11.14, 6.83, 23.25], [-0.0, 2.97, 11.54]]}, "notes_on_the_results": {"doubts": ["For Se in place of Mo, with one Mo vacancy, at the boundary: in this narrow cell it can travel through its periodic image, by a closed row of displaced atoms or by leaving a part of itself behind, which is no lone defect's route. Such forms, and the hops whose proposed paths do so, were set aside. ", "For Se as an interstitial, or on a site beside an interstitial Mo atom, at the boundary: at its highest point along [1-10] the two sides have sheared by 0.4 Å, which one defect couldn't do to a wide boundary, so that barrier may depend on the cell's width."]}, "run_times": ["search for forms and paths on the learned potential PET-MAD, 46 runs (119 to 129 atoms): 1 to 3,673 s each on 8 vCPUs (AMD EPYC 9755).", "search for forms and paths on the learned potential PET-MAD, 3 runs (119 to 121 atoms): 2,196 to 5,737 s each on 16 vCPUs (AMD EPYC 9755).", "force constants on the learned potential PET-MAD, from which DFT's optimiser starts, 29 runs (119 to 121 atoms): 29 to 200 s each on 8 vCPUs (AMD EPYC 9755).", "r²SCAN relaxations of forms, paths and saddles in the DFT code, 41 runs (119 to 121 atoms): 12 to 173 s each on one H100.", "r²SCAN single point, with a search for lower electronic states, in the DFT code, 26 runs (119 to 129 atoms): 33 to 50 s each on one H100.", "PBEsol stresses of the perfect crystal, for its lattice, in the DFT code (1 atoms): 5 s on 16 vCPUs (AMD EPYC).", "PBEsol single point, with a search for lower electronic states, in the DFT code, 15 runs (119 to 129 atoms): 20 to 30 s each on one H100.", "RPBE stresses of the perfect crystal, for its lattice, in the DFT code (1 atoms): 4 s on 16 vCPUs (AMD EPYC).", "RPBE single point, with a search for lower electronic states, in the DFT code, 15 runs (119 to 129 atoms): 14 to 26 s each on one H100.", "r²SCAN single point, with a search for lower electronic states, in the DFT code (120 atoms): 39 s on one H200.", "PBEsol single point, with a search for lower electronic states, in the DFT code (120 atoms): 22 s on one H200.", "RPBE single point, with a search for lower electronic states, in the DFT code (120 atoms): 23 s on one H200.", "r²SCAN relaxations of forms, paths and saddles in the DFT code, 13 runs (127 to 129 atoms): 393 to 6,369 s each on 8 vCPUs (AMD EPYC 9755).", "r²SCAN single point, with a search for lower electronic states, in the DFT code (128 atoms): 265 s on 16 vCPUs (AMD EPYC).", "PBEsol single point, with a search for lower electronic states, in the DFT code (128 atoms): 143 s on 16 vCPUs (AMD EPYC).", "RPBE single point, with a search for lower electronic states, in the DFT code (128 atoms): 108 s on 16 vCPUs (AMD EPYC)."]}